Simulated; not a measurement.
{"formula": "Ba4Zn3Ga5", "space_group": "P-6m2", "property": "Bader charges", "method": {"name": "r²SCAN, with Bader's analysis of the density", "program": "our DFT code", "known_error": "In our tests on over 100 crystals, our DFT code's and VASP's mean charges of an element differed by 0.01 e in the median, and by about 0.3 e at most, in perchlorates, where our DFT code's match a calculation with all the electrons."}, "notes": ["Sites are numbered by element in the order of the structure's list, and are given only where an element's atoms differ by 0.05 e or more.", "A Bader charge is not an oxidation state: in a salt it's usually smaller, and in an alloy it also counts how the atoms share the space.", "Our own script averages the atoms' charges, and gives any maximum of the density on a bond between two like atoms of a non-metal or metalloid to those atoms.", "Electrons between the atoms, as in an electride, count as an atom's unless the density has a maximum there."], "caution": "The crystal's structure or ground state is in some doubt; see the notes after the results.", "structure": {"cell": {"a": 4.402, "c": 20.513}, "sites": [["Ba", "2g", 0, 0, 0.1253], ["Ba", "2g", 0, 0, 0.3747], ["Zn", "1c", "1/3", "2/3", 0], ["Zn", "2i", "2/3", "1/3", 0.2502], ["Ga", "1d", "1/3", "2/3", 0.5], ["Ga", "1e", "2/3", "1/3", 0], ["Ga", "1f", "2/3", "1/3", 0.5], ["Ga", "2h", "1/3", "2/3", 0.2501]], "relaxed_in": "r²SCAN", "starting_structure": "a calculated one, made by putting other elements into a structure from the Materials Project or the Crystallography Open Database and relaxing it with the learned potential PET-OMat"}, "values": {"mean_charges_e": {"Ba": 1.21, "Zn": -0.46, "Ga": -0.69}, "charges_of_unlike_sites_e": {"Ga1": -0.61, "Ga2": -0.75, "Ga3": -0.61, "Ga4": -0.75}, "mean_basin_volumes_Å3": {"Ba": 30.3, "Zn": 25.5, "Ga": 29.3}}, "ground_state": {"method": "r²SCAN", "program": "our DFT code", "energy_above_hull_meV_per_atom": 30, "magnetic_order": "ferrimagnetic", "kind_of_order_is_decided_in_this_method": false}, "notes_on_the_results": {"notes": ["The remaining notes are on the crystal's structure and ground state.", "The magnetic order is undecided, since a rougher run with opposed spins, which are slight within the atomic spheres, ended near or below parallel spins and wasn't followed up. DFT often gives a metal weak moments that the real one lacks, so this one's may not be real."]}, "run_times": {"this_property": ["Our DFT code, r²SCAN single point with Bader charges, 2 runs (12 atoms, 363 k-points, spin-polarised): 31 s to 2.9 min each on 16 vCPUs (AMD EPYC)."]}}